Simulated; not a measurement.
{"formula": "Mg3P2", "space_group": "Ia-3", "property": "effective masses", "method": {"name": "r²SCAN without spin–orbit coupling or phonons, as the bare bands' conductivity masses, averaged over each edge's carriers at 300 K", "program": "The DFT code and BoltzTraP2 26.3.1", "known_error": "In our tests against HSE06 with spin–orbit coupling, r²SCAN's mean masses were 8% off for the electrons of 12 semiconductors and 13% off for the holes of nine, which were mostly too light."}, "notes": ["The distance to the next band is the least at one k-point, among the states within 0.1 eV of the edge.", "Spin–orbit coupling splits a degenerate valence top, and in our tests on nine cubic crystals made the holes' density-of-states mass 1.8 times lighter.", "The remaining notes are on the crystal's structure and ground state.", "The gap in r²SCAN is typically 20 to 30% too narrow, by our tests."], "values": {"electron_mass_mₑ": 0.34, "electron_density_of_states_mass_mₑ": 0.54, "effective_density_of_conduction_states_at_300_K_per_cm3": 9.9e+18, "conduction_bottom_at": "Γ", "distance_to_the_next_conduction_band_eV": 0.0, "hole_mass_mₑ": 1.3, "hole_density_of_states_mass_mₑ": 4.4, "effective_density_of_valence_states_at_300_K_per_cm3": 2.3e+20, "valence_top_at": "Γ", "distance_to_the_next_valence_band_eV": 0.0}, "structure": {"cell": {"a": 12.011}, "sites": [["Mg", "48e", 0.1038, 0.1362, 0.6299], ["P", "8a", 0, 0, 0], ["P", "24d", 0.2737, 0, 0.25]], "relaxed_in": "r²SCAN", "starting_structure": "a measured one from the Crystallography Open Database"}, "ground_state": {"method": "r²SCAN", "program": "dft", "energy_above_hull_meV_per_atom": 0, "magnetic_order": "none"}, "notes_on_the_results": {"notes": ["Two bands meet at the conduction bottom.", "Three bands meet at the valence top."]}, "run_times": {"this_property": ["r²SCAN single point with band energies, 6 runs (40 atoms, 3×3×3 k-mesh): from 8 s (bands at 8 k-points) to 75 s (bands at 320 k-points) on 16 vCPUs (AMD EPYC), summing to 4.3 min.", "r²SCAN single point with band energies (40 atoms, 3×3×3 k-mesh, bands at 1 k-point): 13 s on 4 vCPUs (AMD EPYC).", "BoltzTraP2, band interpolation and Boltzmann transport (40 atoms, 13 bands, 455 irreducible k-points): 5 s on 4 vCPUs (Intel Xeon).", "Together these used 70 vCPU-minutes."]}}